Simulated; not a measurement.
{"formula": "HfZr3Sn2N2", "space_group": "P3m1", "property": "orbital make-up of the electronic states", "method": {"name": "r²SCAN, with Löwdin's projections of the states", "program": "our DFT code", "known_error": "In our tests on 61 crystals, our DFT code and VASP agreed within 0.05 eV on a centre and 1 point on a share nine times in ten, but another choice of orbitals often changes a share by 10 to 60% of itself, and typically moves a centre by 0.1 eV, or by 0.3 for an early metal's d and 0.7 for a metal's p."}, "notes": ["Our DFT code projects the states on free atoms' orbitals, made orthogonal by Löwdin's method, and our own script averages over energy, so counts and shares are approximate.", "A shell's centre is the mean energy of the middle 80% of its filled states, over all its element's atoms, and its marks are the means around their 10% and 90% points. Its count includes its share of the bonds, so a formally empty shell has one too.", "What a shell has below the lowest energy that is counted, as in the 2s bands of N, O and F, is left out, so its count can be short.", "Energies are from the Fermi level, and states are counted down to −12 eV, or −17 for Sn 5s. A shell may have gaps between its marks, so its centre is a mean and needn't be a level. Weight in a distant band can pull a mark far out, and the centre too.", "Densities of states are of both spins, and are converged to about 5%, except beside narrow peaks and in dips. Those at the Fermi level are averaged over about 0.1 eV, so beside a steep edge they take in its tail.", "The rest of the states lies in shells that aren't named, such as most elements' outer s, or in no orbital, as between the atoms. Most metals' empty p shells aren't projected on, so their neighbours' counts and shares take in part of that weight.", "These states are calculated without spin–orbit coupling, which would split Hf 5d and Sn 5p."], "structure": {"cell": {"a": 3.293, "c": 14.593}, "sites": [["Hf", "1a", 0, 0, 0], ["Zr", "1a", 0, 0, 0.3268], ["Zr", "1b", "1/3", "2/3", 0.4992], ["Zr", "1b", "1/3", "2/3", 0.8291], ["Sn", "1a", 0, 0, 0.6643], ["Sn", "1b", "1/3", "2/3", 0.1622], ["N", "1c", "2/3", "1/3", 0.4131], ["N", "1c", "2/3", "1/3", 0.9195]], "relaxed_in": "r²SCAN", "starting_structure": "a calculated one from the Open Quantum Materials Database"}, "values": {"filled_shells": {"Hf 5d": {"electrons_per_atom": 2.8, "centre_eV": -3.47, "lower_mark_eV": -6.9, "upper_mark_eV": -0.5}, "Zr 4d": {"electrons_per_atom": 2.9, "centre_eV": -2.99, "lower_mark_eV": -6.4, "upper_mark_eV": -0.5}, "Sn 5s": {"electrons_per_atom": 1.4, "centre_eV": -8.0, "lower_mark_eV": -10.5, "upper_mark_eV": -4.0}, "Sn 5p": {"electrons_per_atom": 2.8, "centre_eV": -3.53, "lower_mark_eV": -7.7, "upper_mark_eV": -1.4}, "N 2p": {"electrons_per_atom": 4.0, "centre_eV": -5.63, "lower_mark_eV": -6.6, "upper_mark_eV": -4.5}}, "states_at_the_fermi_level_per_eV_per_atom": 0.42, "mean_states_per_eV_per_atom_in_ranges_from_the_fermi_level": {"−1.5 to 0 eV": 0.34, "−0.3 to 0 eV": 0.41, "0 to 0.3 eV": 0.41, "0 to 1.5 eV": 0.58}, "shares_at_the_fermi_level_percent": {"Zr 4d": 58, "Hf 5d": 18, "Sn 5p": 12, "N 2p": 6, "Sn 5s": 2, "the rest": 5}, "states_at_the_fermi_level_per_eV_per_atom_of_its_element": {"Hf 5d": 0.59, "Zr 4d": 0.64, "Sn 5s": 0.037, "Sn 5p": 0.2, "N 2p": 0.096}}, "ground_state": {"method": "r²SCAN", "program": "our DFT code", "energy_above_hull_meV_per_atom": 92, "magnetic_order": "none"}, "notes_on_the_results": {"notes": ["Within 1.5 eV of the Fermi level the density of states, per eV and atom and averaged over about 0.1 eV, is highest (0.80) at +1.45 eV. Within 1.5 eV of the Fermi level it is lowest (0.24) at −1.35 eV."]}, "run_times": {"this_property": ["Our DFT code, r²SCAN single point with density of states (8 atoms, 432 k-points, 2,645-point k-mesh for the density of states): 22 s on 16 vCPUs (AMD EPYC)."]}}